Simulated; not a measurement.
{"formula": "BaLaAlO4", "space_group": "P2_12_12_1", "property": "orbital make-up of the electronic states", "method": {"name": "r²SCAN, with Löwdin's projections of the states", "program": "our DFT code", "known_error": "In our tests on 61 crystals, our DFT code and VASP agreed within 0.05 eV on a centre and 1 point on a share nine times in ten, but another choice of orbitals often changes a share by 10 to 60% of itself, and typically moves a centre by 0.1 eV, or by 0.3 for an early metal's d and 0.7 for a metal's p."}, "notes": ["Our DFT code projects the states on free atoms' orbitals, made orthogonal by Löwdin's method, and our own script averages over energy, so counts and shares are approximate.", "A shell's centre is the mean energy of the middle 80% of its filled states, over all its element's atoms, and its marks are the means around their 10% and 90% points. Its count includes its share of the bonds, so a formally empty shell has one too.", "What a shell has below the lowest energy that is counted, as in the 2s bands of N, O and F, is left out, so its count can be short.", "Energies are from the valence-band top, and states are counted down to −12 eV, or −17 for Ba 5p. A shell may have gaps between its marks, so its centre is a mean and needn't be a level. Weight in a distant band can pull a mark far out, and the centre too.", "The shares of the highest filled and the lowest empty state are means over any states that are degenerate with them. Those within 0.3 eV can differ, since a flatter band nearby can outweigh that state.", "The rest of the states lies in shells that aren't named, such as most elements' outer s, or in no orbital, as between the atoms. Most metals' empty p shells aren't projected on, so their neighbours' counts and shares take in part of that weight.", "The empty d shell of Ba is projected on for the shares, and not for the counts.", "The d shells of Ba and La are wide enough to take in part of the neighbours' states, so their weight in the filled states can be too high.", "The f shell of La is empty in the free atom, so its count is mixed in from other states, and its weight in the filled states depends much on the projection.", "r²SCAN puts the empty f levels of La too low, so their share of the lowest empty states can be too high.", "These states are calculated without spin–orbit coupling, which would split Ba 5p.", "The remaining notes are on the crystal's structure and ground state.", "The gap in r²SCAN is typically 20 to 30% too narrow, by our tests."], "values": {"filled_shells": {"Ba 5p": {"electrons_per_atom": 5.9, "centre_eV": -10.52, "lower_mark_eV": -10.7, "upper_mark_eV": -9.4}, "La 5d": {"electrons_per_atom": 1.2, "centre_eV": -2.09, "lower_mark_eV": -4.1, "upper_mark_eV": -0.8}, "La 4f": {"electrons_per_atom": 0.2, "centre_eV": -1.21, "lower_mark_eV": -2.9, "upper_mark_eV": -0.3}, "Al 3p": {"electrons_per_atom": 0.7, "centre_eV": -2.45, "lower_mark_eV": -5.7, "upper_mark_eV": -1.4}, "O 2p": {"electrons_per_atom": 5.1, "centre_eV": -1.43, "lower_mark_eV": -3.1, "upper_mark_eV": -0.3}}, "shares_within_0.3_eV_of_the_valence_band_top_percent": {"O 2p": 93, "Ba 5d": 1, "La 5d": 1, "La 4f": 1, "the rest": 3}, "shares_within_0.3_eV_of_the_conduction_band_bottom_percent": {"La 5d": 35, "La 4f": 28, "Ba 5d": 24, "O 2p": 5, "Al 3p": 2, "the rest": 6}, "shares_of_the_highest_filled_state_percent": {"O 2p": 94, "Ba 5d": 1, "La 4f": 1, "La 5d": 1, "the rest": 3}, "shares_of_the_lowest_empty_state_percent": {"La 5d": 46, "Ba 5d": 32, "La 4f": 10, "O 2p": 8, "Al 3p": 1, "the rest": 3}}, "structure": {"cell": {"a": 5.831, "b": 7.279, "c": 9.859}, "sites": [["Ba", "4a", 0.0126, 0.0859, 0.4189], ["La", "4a", 0.0156, 0.2472, 0.8028], ["Al", "4a", 0.0172, 0.5271, 0.4161], ["O", "4a", 0.0052, 0.4155, 0.5754], ["O", "4a", 0.1176, 0.7495, 0.4491], ["O", "4a", 0.2411, 0.4359, 0.3159], ["O", "4a", 0.2411, 0.9874, 0.1725]], "relaxed_in": "r²SCAN", "starting_structure": "a calculated one from the Materials Project"}, "ground_state": {"method": "r²SCAN", "program": "our DFT code", "energy_above_hull_meV_per_atom": 0, "magnetic_order": "none"}, "notes_on_the_results": {"notes": ["The highest energy at which Ba 5p holds most of the states is −10.26 eV, and the next band begins 6.15 eV above that."]}, "run_times": {"this_property": ["Our DFT code, r²SCAN single point with density of states, 2 runs (28 atoms, 60 k-points, 480-point k-mesh for the density of states): 87 s to 2.2 min each on 16 vCPUs (AMD EPYC).", "Of these, the runs added for the analysis of the shells used 23 vCPU-minutes.", "Of these, the runs added for the analysis of the band edges used 35 vCPU-minutes."]}}